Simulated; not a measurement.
{"formula": "FrLuMnSe3", "space_group": "Cmcm", "property": "magnetocrystalline anisotropy and orbital moments", "method": {"name": "r²SCAN with spin–orbit coupling, in the projected form, by second variation", "program": "dft", "known_error": "On insulators with first-row d³ or high-spin d⁵ ions in our tests, it missed the measured anisotropy by up to 0.35 meV per magnetic atom. On eight of those in the DFT code, second variation missed by up to 0.13 meV, which was half of that crystal's measured value, and gave the wrong sign for one with a tiny anisotropy. r²SCAN has no unique form for spins that can tilt. On 60 random magnets with small cells, in the DFT code but with older PAW data and coarser k-meshes, the spin–orbit part in its multicollinear form, which we trust less, differed from the projected form's by a median of 21%, and had the other sign for 6. In the projected form, second variation came within 10% of self-consistent runs for 56 of the 58 of those that had both."}, "notes": ["In the calculated order, spins are opposed in all of the Mn–Mn pairs at 4.11 Å and in none at 5.58 Å. The real crystal's pattern can be another.", "With so heavy an element, second variation can be a third off a self-consistent result.", "The anisotropy is for 0 K, and includes the dipolar energy. We haven't tested the orbital moments against measurements.", "The remaining notes are on the crystal's structure and ground state.", "Nearly all the compounds of Fr from which the hull is built are copies of like elements' compounds, so a missing competing phase is likelier than usual.", "Without a U, the gap in r²SCAN+rVV10 of a compound with moments on an open d shell can be several times too narrow.", "r²SCAN+rVV10 can choose the wrong magnetic order, or give one to a crystal that really has none."], "caution": "Some of these results are doubtful; see the notes after them.", "structure": {"cell": {"a": 4.109, "b": 16.135, "c": 10.84}, "sites": [["Fr", "4c", 0, 0.2598, 0.25], ["Lu", "4a", 0, 0, 0], ["Mn", "4c", 0, 0.5407, 0.25], ["Se", "4c", 0, 0.9487, 0.25], ["Se", "8f", 0, 0.3847, 0.5503]], "relaxed_in": "r²SCAN+rVV10", "starting_structure": "a guess, made by putting other elements into another crystal's structure, with its cell estimated from like compounds, by learned potentials and a fit to DFT's volumes"}, "values": {"anisotropy_constant_MJ_per_m3": 0.14, "anisotropy_energy_meV_per_magnetic_atom": 0.16, "easy_axis": "[0.05 1 0]", "hard_axis": "c", "direction_is_clear_of_the_known_error": false, "orbital_moments_μB": {"spins along [0.05 1 0]": {"Mn": 0.022}, "spins along [1 0 0]": {"Mn": 0.02}}}, "ground_state": {"method": "r²SCAN+rVV10", "program": "dft", "energy_above_hull_meV_per_atom": 0, "magnetic_order": "antiferromagnetic"}, "notes_on_the_results": {"notes": ["Spin–orbit coupling is added to the collinear state by second variation. In r²SCAN the spin moments within atomic spheres are Mn ±4.12 μB. Without spin–orbit coupling, and on a rough k-mesh, the gap is about 2.2 eV.", "The easiest direction comes out as [0.05 1 0]. Spins along [1 0 0] cost 0.162 meV per magnetic atom more, and along c, the hardest, 0.286. The barrier between the first two is K = 0.144 MJ/m³. In our tests on insulators semilocal functionals have missed by as much as this K, so which direction is easiest is in some doubt. The order has less symmetry than the crystal, and this is for the domain whose spins are reversed by the shortest step along [1 −1 0] and kept by that along [110].", "In meV per magnetic atom, the energy along [1 0 0] less that along [0.05 1 0] is made of +0.114 from spin–orbit coupling in second variation and +0.048 from the dipolar fields between the atoms (without a sample's shape). Half the change in each element's spin–orbit energy is Fr +0.005, Lu +0.007, Mn +0.043, Se +0.058. That splits what two elements cause together equally between them, and would add up to the first part if second order were exact.", "Orbital moments are means over a site's atoms, projected on orthogonalised (Löwdin) atomic orbitals, in second variation, and positive where parallel to the atom's spin.", "The dipolar part is summed over the spin density of the run without spin–orbit coupling. It leaves out each atom's field on itself, taking an atom to be all the points that lie nearest to it. With touching spheres as the atoms, it would be +0.049 meV per magnetic atom, in place of +0.048.", "In its projected form, r²SCAN sees the spin density only along the direction that is being tested, so a tilt of the spins away from that direction has no exchange field.", "The finest k-mesh has 160 points, with a smearing of 0.05 eV. The directions are compared by their free energies at that smearing. The PAW data and the cutoff, of 528 eV, are the defaults of the DFT code."]}, "run_times": {"this_property": ["r²SCAN single point (24 atoms, 20 k-points, spin-polarised): 25 s on 16 vCPUs (Intel Xeon).", "NumPy and SciPy, dipolar sum over the spin density: 14 s on 16 vCPUs (Intel Xeon).", "r²SCAN single point with force-theorem magnetic anisotropy, continued from the converged state, 2 runs (24 atoms, 20 k-points, spin-polarised): 2.4 min and 5.7 min (160-point k-mesh for the non-self-consistent bands) on 16 vCPUs (Intel Xeon).", "Together these used 2.3 vCPU-hours."]}}